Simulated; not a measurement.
{"formula": "Y2SiCl2", "space_group": "P-3m1", "property": "band gap", "method": {"name": "HSE06, without phonons or spin–orbit coupling, but for the values that name the coupling", "program": "dft", "known_error": "In our tests on 27 semiconductors to which it gave under 1 eV, HSE06 missed the measured gap by 0.2 eV on average."}, "structure": {"cell": {"a": 4.048, "c": 9.184}, "sites": [["Y", "2d", "1/3", "2/3", 0.1759], ["Si", "1a", 0, 0, 0], ["Cl", "2d", "1/3", "2/3", 0.6546]], "relaxed_in": "r²SCAN+rVV10", "starting_structure": "a calculated one from the Open Quantum Materials Database"}, "values": {"band_gap_eV": 0.28, "gap_type": "indirect", "valence_top_at": "Γ", "conduction_bottom_at": "M", "least_direct_gap_eV": 0.82, "least_direct_gap_at": "M", "band_gap_with_spin_orbit_eV": 0.27}, "ground_state": {"method": "r²SCAN+rVV10", "program": "dft", "energy_above_hull_meV_per_atom": 0, "band_gap_eV": 0.07, "magnetic_order": "none"}, "notes_on_the_results": {"notes": ["The gap with spin–orbit coupling is HSE06's, less the 0.01 eV that the coupling takes from the gap in r²SCAN on this structure."]}, "run_times": {"this_property": ["HSE06 single point with band energies, 2 runs (5 atoms, 144 k-points): 11 s (bands at 2 k-points) and 15 s (bands at 6 k-points) on 16 vCPUs (AMD EPYC).", "r²SCAN single point, 2 runs (5 atoms): 4 s (72 k-points) and 7 s (882 k-points) on 4 vCPUs (Intel Xeon).", "r²SCAN single point with band energies, 2 runs (5 atoms, 243 k-points): 5 s (bands at 26 k-points) and 7 s (bands at 111 k-points) on 4 vCPUs (Intel Xeon).", "r²SCAN+SOC single point with band energies (5 atoms, 144 k-points, with a search for the band edges over many further k-points): 6 s on 16 vCPUs (AMD EPYC).", "Together these used 10 vCPU-minutes.", "Of these, the runs added for a study of the band edges with spin–orbit coupling (methods run: r²SCAN, r²SCAN+SOC) used 3.1 vCPU-minutes.", "A calculation may also rest on runs that weren't added for it."]}}